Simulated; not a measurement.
{"film": "amorphous In–Zn oxide (In:Zn = 5:1)", "defect": "an oxygen vacancy", "method": "Plane-wave PAW DFT in VASP 6.6.1, with the potentials In_d, Ga_d_GW, Zn, O and H, at 450 eV, in a periodic amorphous cell of about 72 metal atoms, made self-consistent at the one k-point (¼, ¼, ¼). Each run begins with a rough one in PBEsol, which in a charged cell gives a BRMIX warning, as it starts from neutral atoms. Every run is a single point at a structure that r²SCAN relaxed in our DFT code, in a cell that a learned potential had quenched. A defect's structure is a minimum from a search about one site. It needn't be the lowest there, nor its charge the stable one. The cell has one defect for about 100 O, and a uniform background cancels any charge. Its O are matched to the perfect film's by the least movement, which also names any vacant site, and a distance from the defect is from the nearest of that site and its H. r²SCAN and LAK are meta-GGAs, and HSE06 is a screened hybrid. A shift is a core electron's binding energy, as XPS sees it, less its element's mean in the perfect cell. An initial-state shift has no hole, and is that of the depth of r²SCAN's 1s level, for the metals too. A shift with the hole comes from the cost in total energy of taking an electron from one atom's O 1s, In 3d, Ga 2p or Zn 2p shell and out of the cell, while the valence electrons relax, without spin, and the atoms and the other core electrons are held. That cost less the 1s level's depth is set against its mean over eight O, or two atoms of that metal, drawn at random from the perfect cell, and the difference is added to the initial-state shift. A defect's cell is aligned with the perfect one on the levels of the half of the atoms that lie furthest from the defect. The atoms described are any hydroxyl's O, the nearest metal to any H on metal and, where electrons are trapped, the nearby metal or pair of metals whose spheres gain most s electrons in r²SCAN. Beside an H, those must also match the metals that hold the electrons in our DFT code. If that leaves no O or no metal, the most changed one is added, which is that within 4 Å whose 1s level the defect moves most, up or down. In, Ga and Zn count as bonded to O within 2.65, 2.35 and 2.5 Å, and to H within 2.45, 2.2 and 2.25, and H to O within 1.3.", "film's_making": "The film is modelled by 7 cubic, periodic and stoichiometric cells of 174 atoms, with no surface and no hydrogen of their own. A learned potential cooled each from a melt, at 30 K/ps from 1,900 to 700 K, at no pressure. Most compositions were cooled more slowly, but those like this one then tend to crystallise. 1 more of this film's cells was dropped for beginning to crystallise. r²SCAN relaxed the cells to zero pressure, though a cube keeps a shear stress of about 1 GPa, and aged them: it put a vacancy (neutral, and +2) or a proton at each O, or a hydride beside each metal atom, relaxed, undid that and relaxed again, and kept any form that was over 0.04 eV lower with no O–O or metal–metal bond. A wider search can still find lower ones. A sputtered or ALD film isn't made so, and its structure may differ.", "known_errors": "An initial-state shift can have the wrong sign beside a defect: in our first 450 or so defects, r²SCAN's hole added 0.4 to 1.0 eV at a hydroxyl, and took 0.3 to 1.0 eV from a metal with trapped electrons, 0.2 ± 0.1 from a hydride's metal and 0.1 ± 0.2 from an O beside a vacancy. Beside a charged defect that was alone, with no free carriers, the shifts would be roughly 0.2 eV higher for each positive charge and lower for each negative one, which can be 100% of them, and that isn't added. The few drawn atoms leave the zero of the shifts with a hole unsure by about 0.04 eV, or 8% of a shift of 0.5 eV. In five defects' cells, a cutoff of 600 eV or four k-points moved r²SCAN's shifts by at most 0.01 eV, or 2% of their mean size. Between gases, such shifts were within about 5% of those of PySCF with all electrons, though each metal had only two or three gases. No larger cell was tried, and no second code has repeated a film.", "lab_check": "Against hydroxyls' measured O 1s shifts in eight crystalline hydroxides and oxyhydroxides, r²SCAN's were 14% (0.16 eV) off on average, mostly too small, which passes our bar of 25%. LAK's and HSE06's were 12% off. In amorphous InGaZnO₄, ZnGa₂O₄ and ZnAl₂O₄, seven separations of O 1s from a metal's line, less the same in that metal's own oxide, were 92% (0.23 eV) off in r²SCAN, which misses that bar, though the sources themselves scatter by 0.1 to 0.3 eV. The shifts of metal–metal bonds in GaSe and InSe had the right sign and were 33% too small, but are too few for a test. No shift at a vacancy or a hydride was checked.", "series": "XPS shifts: oxygen vacancies in amorphous In–Zn oxide (In:Zn = 5:1)", "cell": {"name": "cell 2, site 136", "atoms_with_no_defect": "In60 Zn12 O102", "side_Å": 13.31, "film's_density_g/cm³": 6.63}, "charge": "+2", "metals_about_the_vacant_site_in_the_perfect_film": "In4", "atoms_within_4_Å_of_the_defect_or_described_below,_by_their_numbers_in_this_cell,_xyz_in_Å": "the vacant site: 0.00 0.00 0.00; In 49: -1.33 0.55 1.59; In 6: -1.08 0.16 -1.93; O 163: 0.56 1.48 1.70; O 101: -0.99 -1.76 -1.21; In 50: 1.17 -1.77 -1.22; O 107: 2.60 -0.71 -0.16; O 116: 0.96 -0.12 -2.62; In 59: 2.45 1.07 0.91; O 138: -1.47 -1.54 2.01; O 172: -1.57 2.55 0.51; O 110: 1.77 2.42 -0.81; O 103: -0.68 2.21 -2.41; O 79: 1.23 -3.09 0.57; O 128: -3.00 1.02 -1.51; O 167: 2.47 -0.42 2.56; O 72: -3.42 0.24 1.09; In 18: -0.06 3.55 -0.72; Zn 68: 1.21 2.01 -2.99; In 35: 2.71 -2.29 1.75; O 165: -1.11 0.60 3.75; In 8: -0.60 -3.50 1.81; Zn 60: -3.31 -1.70 1.44", "about_this_form": ["A wider search in r²SCAN has since found a lower form at this site and charge."], "atoms": [{"line": "O 1s of atom 101", "is": "the most changed O within 4 Å", "neighbours_(and_how_many_O_each_metal_has)": "In at 2.06 Å (5 O), In at 2.16 Å (5 O), In at 2.32 Å (6 O)", "from_the_defect_Å": 2.36, "in_the_perfect_film": "In at 2.18 Å (6 O), In at 2.18 Å (6 O), In at 2.39 Å (6 O), In at 2.50 Å (6 O)", "moved_from_there_Å": 0.81, "initial-state_shift_in_r²SCAN_eV": 0.02, "of_which_the_change_from_the_perfect_film_eV": 0.39, "shift_with_the_hole_eV": {"r²SCAN": -0.21, "LAK": -0.17, "HSE06": -0.21}}, {"line": "In 3d of atom 49", "is": "the most changed metal within 4 Å", "neighbours": "O at 2.11, 2.14, 2.17, 2.17 and 2.30 Å; nearest metal Zn at 3.00 Å", "from_the_defect_Å": 2.15, "in_the_perfect_film": "O at 2.07, 2.10, 2.12, 2.19 and 2.27 Å; nearest metal Zn at 2.94 Å", "moved_from_there_Å": 0.2, "initial-state_shift_in_r²SCAN_eV": 0.7, "of_which_the_change_from_the_perfect_film_eV": 0.34, "shift_with_the_hole_eV": {"r²SCAN": 0.52, "LAK": 0.54, "HSE06": 0.58}}], "other_atoms_within_4_Å": {"columns": "the atom (and its neighbours), its distance from the defect in Å, its initial-state shift in r²SCAN, and the change in that from the perfect film, in eV", "rows": ["In 6 (5 O, was 6 O) 2.22 0.16 0.34", "O 163 (In3) 2.32 0.02 -0.02", "In 50 (5 O, was 6 O) 2.45 -0.20 -0.12", "O 107 (In4, was In3) 2.70 -0.26 0.19", "O 116 (In3Zn) 2.80 0.02 0.16", "In 59 (5 O) 2.82 0.04 -0.04", "O 138 (In2Zn2) 2.93 0.03 -0.03", "O 172 (In4) 3.04 0.40 0.01", "O 110 (In3Zn) 3.11 0.17 0.00", "O 103 (In3Zn, was In4Zn) 3.34 0.04 0.21", "O 79 (In3Zn) 3.37 0.00 -0.18", "O 128 (In4) 3.51 -0.10 0.03", "O 167 (In3) 3.58 -0.29 -0.17", "O 72 (In2Zn2) 3.60 0.31 -0.07", "In 18 (5 O) 3.62 0.32 -0.05", "Zn 68 (5 O) 3.80 0.38 0.23", "In 35 (5 O, was 4 O) 3.95 -0.37 -0.27", "O 165 (In3Zn) 3.96 0.25 -0.30", "In 8 (6 O) 3.98 -0.19 -0.13", "Zn 60 (4 O) 3.99 0.01 0.00"]}, "initial-state_shifts_in_r²SCAN_of_the_cell's_101_O": {"mean_change_from_the_perfect_film_of_the_13_within_4_Å_eV": 0.02, "greatest_eV": {"here": 0.57, "at_the_same_sites_in_the_perfect_film": 0.62}, "number_over_+0.8_eV": {"here": 0, "at_the_same_sites_in_the_perfect_film": 0}}, "rough_addition_to_the_shifts_beside_the_defect_if_it_were_alone,_with_no_background_or_free_carriers,_as_a_point_charge_in_the_film's_calculated_static_permittivity_eV": 0.33, "mean_seconds_for_one_hole_on_16_vCPUs,_with_the_last_two_starting_from_r²SCAN's_orbitals": {"the start in PBEsol": 234, "r²SCAN": 350, "LAK": 501, "HSE06": 2709}, "run_times": ["r²SCAN ground state, with core levels and field gradients, in VASP, 2 runs (173 to 174 atoms): 622 to 627 s each on 16 vCPUs (AMD EPYC, Intel Xeon).", "single points with a core hole in r²SCAN, then LAK, then HSE06, in VASP, 2 runs (173 atoms): 3,264 to 4,326 s each on 16 vCPUs (AMD EPYC).", "LAK ground state, with core levels and field gradients, in VASP (173 atoms): 1,200 s on 16 vCPUs (AMD EPYC).", "HSE06 ground state, with core levels and field gradients, in VASP (173 atoms): 1,909 s on 16 vCPUs (Intel Xeon)."]}